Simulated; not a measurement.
{"formula": "Cs2SrP2O7", "space_group": "C2/c", "property": "dielectric response", "method": {"name": "r²SCAN perturbation theory, at 0 K", "program": "dft", "known_error": "In our tests against measurements, in r²SCAN, electronic permittivities of main-group and closed-shell compounds were typically 4% too high (65 crystals), and static ones under 20 were 4% off (85, mostly measured at room temperature)."}, "notes": ["The indices and the reflectance, at normal incidence, hold well below the gap and above the vibrations, and the polarisability is by Clausius and Mossotti's relation. A single permittivity is a mean over directions, and the single index and the reflectance follow from the mean electronic permittivity. The principal indices are listed lowest first, and the birefringence is their spread.", "Tensors have x along a and y in the plane of a and b, and a Born tensor is that of the atom at its site's listed position, with a row for each direction of the field. An element's sites are numbered in the structure's order.", "The listed frequencies are harmonic, at Γ and transverse, with each degenerate set given once. Stability away from Γ wasn't calculated.", "The remaining notes are on the crystal's structure and ground state.", "The gap in r²SCAN is typically 20 to 30% too narrow, by our tests."], "caution": "Some of these results are doubtful; see the notes after them.", "values": {"static_permittivity": 7.69, "electronic_permittivity": 2.63, "ionic_permittivity": 5.07, "refractive_index": 1.62, "principal_refractive_indices": [1.601, 1.629, 1.631], "birefringence": 0.031, "reflectance_below_the_gap": 0.056, "electronic_polarisability_Å3_per_formula_unit": 17.5, "static_permittivity_tensor": [[6.84, 0, 0.05], [0, 6.51, 0], [0.05, 0, 9.73]], "electronic_permittivity_tensor": [[2.65, 0, 0], [0, 2.66, 0], [0, 0, 2.56]], "born_charges_e": [{"site": "Cs", "mean": 1.34, "tensor": [[1.39, 0.07, -0.03], [0.07, 1.44, -0.03], [-0.03, -0.03, 1.2]]}, {"site": "Sr", "mean": 2.7, "tensor": [[2.8, -0.05, -0.09], [-0.07, 2.83, 0.17], [-0.01, -0.11, 2.48]]}, {"site": "P", "mean": 3.37, "tensor": [[3.36, 0.01, -0.02], [0, 3.27, 0.21], [0, -0.16, 3.48]]}, {"site": "O1", "mean": -1.87, "tensor": [[-1.04, 0, 0.2], [0, -1.24, 0], [0.14, 0, -3.35]]}, {"site": "O2", "mean": -1.73, "tensor": [[-2.43, 0.06, 0.33], [0.09, -1.41, 0.04], [0.41, 0.01, -1.35]]}, {"site": "O3", "mean": -1.69, "tensor": [[-1.67, 0.4, -0.08], [0.41, -2.12, 0.12], [-0.12, 0.22, -1.28]]}, {"site": "O4", "mean": -1.7, "tensor": [[-1.53, -0.43, -0.26], [-0.42, -1.97, -0.47], [-0.33, -0.57, -1.61]]}], "infrared_active_frequencies_cm-1": [39, 40, 55, 61, 88, 96, 96, 108, 114, 117, 143, 144, 157, 172, 174, 175, 186, 196, 324, 327, 330, 395, 440, 502, 509, 512, 547, 588, 688, 885, 992, 1019, 1093, 1096, 1108, 1120], "permittivity_that_each_adds": [0.15, 0.0, 0.0, 1.28, 0.01, 0.39, 0.04, 0.16, 0.02, 0.01, 0.06, 0.23, 0.21, 0.4, 0.67, 0.15, 0.58, 0.02, 0.0, 0.0, 0.0, 0.02, 0.03, 0.1, 0.0, 0.11, 0.04, 0.01, 0.02, 0.13, 0.0, 0.01, 0.0, 0.1, 0.03, 0.09], "other_optical_frequencies_cm-1": [23, 52, 54, 57, 64, 70, 77, 105, 112, 129, 152, 162, 162, 169, 188, 317, 330, 335, 405, 447, 509, 514, 549, 552, 587, 687, 955, 995, 1022, 1092, 1093, 1112, 1116], "highest_polar_longitudinal_frequency_cm-1": 1185}, "structure": {"cell": {"a": 10.58, "b": 6.079, "c": 13.522, "beta": 106.37}, "sites": [["Cs", "8f", 0.144, 0.2737, 0.6666], ["Sr", "4c", 0.25, 0.25, 0], ["P", "8f", 0.0351, 0.232, 0.3676], ["O", "4e", 0, 0.3278, 0.25], ["O", "8f", 0.0975, 0.2096, 0.1099], ["O", "8f", 0.1059, 0.0132, 0.3699], ["O", "8f", 0.1208, 0.4145, 0.4281]], "relaxed_in": "r²SCAN", "starting_structure": "a measured one from the Crystallography Open Database"}, "ground_state": {"method": "r²SCAN", "program": "dft", "energy_above_hull_meV_per_atom": 0, "magnetic_order": "none"}, "notes_on_the_results": {"notes": ["Of the 5.07 that the ions add to the mean permittivity, 1.28 comes from the vibration at 61 cm⁻¹ (kinetic energy 50% Cs, 25% O, 14% P and 11% Sr), 0.67 from that at 174 cm⁻¹ (50% Sr, 38% O and 11% P) and 0.58 from that at 186 cm⁻¹ (52% O and 37% Sr). The lowest vibration that adds 0.1 or more is at 39 cm⁻¹ (38% Cs, 35% O and 18% Sr), and adds 0.15. The polar vibrations' mean frequency, weighted by what each adds and taken over inverse squares, is 93 cm⁻¹.", "The lowest optical vibration's kinetic energy is 50% Cs and 47% O, and the highest one's 55% O and 45% P.", "The lowest vibration at Γ, at 23 cm⁻¹, is too near zero to tell whether the crystal would distort.", "The structure's symmetry forbids piezoelectricity."]}, "run_times": {"this_property": ["r²SCAN DFPT Γ-point phonons, permittivity and Born charges with their ground state (24 atoms, 30 k-points, further k-points of its own for the field's response): 36 s on 16 vCPUs (AMD EPYC)."]}}